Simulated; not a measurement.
{"formula": "MnPt8", "space_group": "Immm", "property": "electric field gradients and quadrupole couplings", "method": {"name": "r²SCAN", "program": "dft", "known_error": "In our tests on 74 crystals, none a known magnet or with a U, 83 quadrupole couplings lay typically 10% from the measured ones, but small ones can be far off, and in four salts with nearly degenerate d orbitals Fe's Mössbauer splittings were mostly 1.6 to 3 times too large."}, "notes": ["Spin–orbit coupling is left out, which can move the gradients at and beside Pt. In our tests it moved some heavy elements' by next to nothing, and Bi's in Bi₂Se₃ by over half.", "The gradients are those of the magnetic state, whose order, uneven filling of the orbitals or slight distortion can give a site a gradient or an asymmetry that the structure's symmetry forbids.", "The remaining notes are on the crystal's structure and ground state.", "r²SCAN can give a metal moments that are too large, or that the real one lacks, and can choose the wrong order."], "caution": "Some of these results are doubtful; see the notes after them.", "values": {"sites": null}, "structure": {"cell": {"a": 2.773, "b": 8.355, "c": 11.779}, "sites": [["Mn", "2a", 0, 0, 0], ["Pt", "4g", 0, 0.3293, 0], ["Pt", "4i", 0, 0, 0.3327], ["Pt", "8l", 0, 0.3374, 0.3372]], "relaxed_in": "r²SCAN", "starting_structure": "a calculated one from the Alexandria database"}, "ground_state": {"method": "r²SCAN", "program": "dft", "energy_above_hull_meV_per_atom": 24, "magnetic_order": "antiferromagnetic"}, "notes_on_the_results": {"notes": ["The gradients are for atoms at rest. Vzz is the tensor's principal value of largest size, in 10²¹ V/m², and η its asymmetry. A site's number counts its element's sites in the structure's order. None is given as a value, since a gradient at Pt didn't settle.", "The gradient at Pt1 didn't settle, since its Vzz of about +1.31 changes by 0.66 on a coarser mesh of k-points.", "At Pt2, Vzz = +2.80 along b (towards a neighbouring Pt) and η = 0.55. A coarser mesh of k-points changes it by 19%.", "At Pt3, Vzz = −2.75 at 34° to its shortest bond (to Pt) and η = 0.37. A coarser mesh of k-points changes it by 21%.", "By Löwdin's projections, Pt2's d orbitals hold 8.94 electrons, and dxy + dx²−y² − (dxz + dyz)/2 − dz² is 0.00, with z along the axis of Vzz; Pt3's d orbitals hold 9.00 electrons, and dxy + dx²−y² − (dxz + dyz)/2 − dz² is +0.08, with z along the axis of Vzz. These counts move charge from anions to cations, so they compare only between sites with like neighbours, and to about 0.03 electron. A positive imbalance makes Vzz more positive, but uneven p orbitals, which aren't counted, often outweigh it.", "Vzz at other sites: Mn +2.72.", "At another element's site that isn't called unsure, a coarser mesh of k-points may change the gradient by up to a quarter, or by 0.04 × 10²¹ V/m² where it is small.", "The remaining notes are on the crystal's structure and ground state.", "The crystal's relaxation began in space group I4/mmm with 9 atoms in the primitive cell, and didn't keep that symmetry.", "Another structure of this formula, one built by analogy with a form of VPt₈, in space group I4/mmm, lies 23 meV per atom below the crystal."]}, "run_times": {"this_property": ["r²SCAN single point with electric field gradients (18 atoms, 768 k-points, spin-polarised, 800 eV cutoff): 2.0 min on 32 vCPUs (AMD EPYC).", "r²SCAN single point with electric field gradients (18 atoms, 324 k-points, spin-polarised, 800 eV cutoff): 2.3 min on 16 vCPUs (Intel Xeon).", "r²SCAN single point (18 atoms, 324 k-points, spin-polarised): 1.8 min on 16 vCPUs (AMD EPYC).", "Together these used 2.2 vCPU-hours."]}}